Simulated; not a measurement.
{"formula": "C12H12DyNaO12", "space_group": "C222_1", "property": "effective masses", "method": {"name": "r²SCAN+rVV10 without spin–orbit coupling or phonons, as the bare bands' conductivity masses, averaged over each edge's carriers at 300 K", "program": "Our DFT code and BoltzTraP2 26.3.1"}, "notes": ["The layers lie in the ac plane.", "A carrier's mass is the harmonic mean over directions.", "The distance to the next band is the least at one k-point, among the states within 0.1 eV of the edge.", "A density-of-states mass gives the effective density of states at 300 K, and can lie under the conductivity mass where a band isn't parabolic.", "Real 4f levels, which are left out, can lie within the gap, and then take the place of a band edge.", "Values are capped at 50 mₑ. A heavier mass is only rough, and the interpolation's noise can make it far too light.", "Coordinates of k are in the reciprocal axes of the conventional cell.", "The remaining notes are on the crystal's structure and ground state.", "Dy is calculated as trivalent, with its 4f electrons held in the core, so their moment and levels are left out. Its PAW file is pslibrary's, regenerated with an added f projector that was set by agreement with VASP.", "The gap in r²SCAN+rVV10 is usually too narrow, but the 4f levels that are left out, above all Pr's and Tb's, can really lie inside a wide gap, and make the real one narrower still."], "caution": "Some of these results are doubtful; see the notes after them.", "values": {"electron_mass_mₑ": 3.5, "electron_masses_by_direction_mₑ": {"along c": 1.9, "along a": 3.1, "along b": "over 50"}, "electron_mass_within_layers_mₑ": 2.4, "electron_density_of_states_mass_mₑ": 3.1, "effective_density_of_conduction_states_at_300_K_per_cm3": 1.4e+20, "conduction_bottom_at": "zone-boundary point k = (0, 1, 0)", "distance_to_the_next_conduction_band_eV": 0.52, "hole_mass_mₑ": 3.1, "hole_masses_by_direction_mₑ": {"along c": 1.0, "along a": "over 50", "along b": "over 50"}, "hole_mass_within_layers_mₑ": 2.0, "hole_density_of_states_mass_mₑ": 5.5, "effective_density_of_valence_states_at_300_K_per_cm3": 3.3e+20, "valence_top_at": "zone-boundary point k = (0, 1, 0)", "distance_to_the_next_valence_band_eV": 0.27}, "structure": {"cell": {"a": 6.783, "b": 30.281, "c": 7.385}, "sites": [["Na", "4b", 0, 0.1418, 0.25], ["Dy", "4b", 0, 0.6955, 0.25], ["H", "8c", 0.1106, 0.3497, 0.3838], ["H", "8c", 0.1082, 0.0985, 0.9119], ["H", "8c", 0.1201, 0.1037, 0.5958], ["H", "8c", 0.1846, 0.0305, 0.7618], ["H", "8c", 0.1845, 0.0516, 0.2425], ["H", "8c", 0.223, 0.2914, 0.2285], ["C", "4b", 0, 0.4153, 0.25], ["C", "4b", 0, 0.4645, 0.25], ["C", "4b", 0, 0.5563, 0.25], ["C", "4b", 0, 0.6052, 0.25], ["C", "8c", 0.0917, 0.2866, 0.3122], ["C", "8c", 0.1085, 0.2432, 0.4128], ["C", "8c", 0.1785, 0.4667, 0.7453], ["C", "8c", 0.178, 0.4877, 0.2564], ["O", "8c", 0.0096, 0.1007, 0.5138], ["O", "8c", 0.043, 0.2419, 0.5709], ["O", "8c", 0.0773, 0.3207, 0.4437], ["O", "8c", 0.1595, 0.395, 0.284], ["O", "8c", 0.1617, 0.3737, 0.7545], ["O", "8c", 0.1835, 0.2105, 0.3315]], "relaxed_in": "r²SCAN+rVV10", "starting_structure": "a measured one from the Crystallography Open Database"}, "ground_state": {"method": "r²SCAN+rVV10", "program": "our DFT code", "energy_above_hull_meV_per_atom": 133, "magnetic_order_without_4f_moments": "none"}, "notes_on_the_results": {"notes": ["Electrons, whose edge lies at the zone-boundary point k = (0, 1, 0): 1.88 mₑ along c, 3.15 along a and 110 along b, with a harmonic mean of 3.49. Within the layers the mass runs from 1.88 mₑ along c to 3.15 along a, with a harmonic mean of 2.35. Their density-of-states mass, with all bands and valleys, is 3.10 mₑ. At the edge's own wavevector, the next band lies 0.74 eV higher. Among the states within 0.1 eV of the edge, that vertical distance falls to about 0.52 eV.", "Holes, whose edge lies at the zone-boundary point k = (0, 1, 0): 1.03 mₑ along c, 99 along a and over 50000 along b, with a harmonic mean of 3.06. Within the layers the mass runs from 1.03 mₑ along c to 99 along a, with a harmonic mean of 2.04, or 2.02 with the heavier counted as 50. Their density-of-states mass, with all bands and valleys, is 5.53 mₑ. At the edge's own wavevector, the next band lies 0.32 eV lower. Among the states within 0.1 eV of the edge, that vertical distance falls to about 0.27 eV."], "on_the_method": {"known_error": "We have no test on bands as narrow as its electrons' and holes', whose masses depend strongly on the functional, and whose real carriers often hop as small polarons."}}, "run_times": {"this_property": ["Our DFT code, r²SCAN+rVV10 single point with band energies, 6 runs (76 atoms, 15 k-points): from 13 s (bands at 1 k-point) to 4.2 min (bands at 320 k-points) on 16 vCPUs (AMD EPYC), summing to 11 min.", "BoltzTraP2, band interpolation and Boltzmann transport (76 atoms, 5 bands, 292 irreducible k-points): 3 s on 4 vCPUs (AMD EPYC).", "Together these used 2.9 vCPU-hours."]}}